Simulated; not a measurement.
{"fragment": "Ni(cyclo[CCHCHCHCH])Cp", "formula": "NiC10H9", "abbreviations": {"Cp": "cyclopentadienyl, C5H5"}, "face": "δ-Ni₂Si(100)", "about": "Part of a network of reactions for the thermal atomic layer deposition of Ni2Si on itself. The slab was cut from the crystal at rev-vdW-DF2's lattice (a = 5.016, b = 3.715, c = 7.040 Å), and is 6.9 Å thick, with its lowest 44% of atoms held and Ni outermost. In rev-vdW-DF2 it had the lowest surface energy, by only 1 to 3%, of 57 endings of 9 low-index faces that aren't polar, each in its smallest cell, at chemical potentials midway between those of the film's equilibria with its two neighbouring solids. In rev-vdW-DF2's tests of this slab with Cl, CO and an adatom, a finer k-mesh than the energies' moved an energy of adsorption by up to 0.007 eV (0.5%), a wider cell (where the site was the same) by 0.009 eV (0.7%), and more held layers by 0.07 eV (5.0%), where the percentages are of those energies' mean size. The film is taken to be this form of the crystal, though it may grow in another, or be amorphous.", "method": "Plane-wave PAW DFT. rev-vdW-DF2 made the structures and vibrations, from starts that learned potentials proposed, and r²SCAN+rVV10, optB88-vdW and RPBE are single points on those structures. optB88-vdW is close kin to rev-vdW-DF2, so their agreement shows little, and RPBE has no dispersion, so it binds large fragments too weakly. A star marks what is adsorbed. Each fragment is alone in its cell on a clean face, where a film that grows is crowded and rough. Energies are electronic, with no zero-point energy unless they say so. The slab is Ni72Si36, with its lowest 48 atoms held, in a cell of 1.57 nm² by 22.5 Å, with a dipole correction. Its k-mesh is 2×2 shifted for structures and 2×2 shifted for energies, which are extrapolated from a Gaussian smearing of 0.2 eV. Each energy had a search for lower electronic states. rev-vdW-DF2's also tested for a magnet, and the other methods have spin only where it found one. Free molecules and solids were relaxed in rev-vdW-DF2 too, in cells and meshes of their own, and each method has one cutoff for them and the slab. Atoms count as bonded within 1.22 times the sum of their covalent radii plus 0.1 Å, and hollows of different stacking aren't told apart. Wavenumbers are with the slab held still, so by the reduced mass the stretch of a bond to one of its atoms is too low, by up to about half where that atom is much the lighter.", "search": "The learned potential PET-MAD relaxed 112 starts, which were made by docking it at random sites. It then tried 96 changes to the lowest. Another learned potential relaxed 144 more starts. DFT relaxed 4 of the proposed structures.", "known_errors": ["Against 9 binding energies of H, O and small molecules on Ru, Rh and Ir, derived from measurements, the mean absolute error was 0.33 eV (29% of the mean size) in rev-vdW-DF2, 0.49 (43%) in r²SCAN+rVV10, 0.33 (29%) in optB88-vdW and 0.29 (25%) in RPBE. In rev-vdW-DF2, all of them were too strong. RPBE's error is mostly that of NH₃ and two alkanes, which it binds too weakly or not at all. In rev-vdW-DF2, 7 differences between them of over 0.2 eV (0.61 on average) were 25% off, and 100% had the right sign. So rev-vdW-DF2 missed our pass mark (0.2 eV and 25%, with differences under 50% off and 85% right in sign). Trends between faces are barely tested. No measured case had a halogen, a precursor or a large ligand, or was on Mo or a compound.", "In all 26 whole reactions that were checked against tabulated enthalpies (of metal halides, carbonyls and RuO₄), all four methods put the way from the gaseous precursor to the film too far uphill, by a mean 1.6 to 1.9 eV a molecule (47% to 57% of the mean size). Their spread doesn't show this error, and how it's shared among the steps is unknown.", "A random 75 early fragments were searched again, about three times as hard and from another seed. In rev-vdW-DF2 that found a state over 0.1 eV lower (3% of a mean formation energy) in 6 of them, by at most 0.8 eV. The larger ones among them had had about 50 to 65 starts on PET-MAD, where later ones have 112."], "first_starts_that_became_something_else_on_PET-MAD": {"Ni([CH]1[CH][CH][C]([CH]2[CH][CH][CH][CH]2)[CH]1)*": 4, "Ni(Cp)* + cyclo[CCHCHCHCH]*": 2, "Ni(cyclo[CH(CH)CHCHCH])(cyclo[CCHCHCHCH])*": 2, "Ni(cyclo[CCCHCHCH])(Cp)* + H*": 1}, "formation_energy_eV": {"reaction": "Ni(solid) + 10 CH4(g) → Ni(cyclo[CCHCHCHCH])(Cp)* + 15.5 H2(g)", "rev-vdW-DF2": 9.09, "r²SCAN+rVV10": 10.28, "optB88-vdW": 9.31, "RPBE": 12.36, "range": "3.27 eV, 32% of their mean size (1.19 eV without RPBE)", "signs": "agree"}, "in_rev-vdW-DF2": {"bonded": "Ni to 4 Ni and 2 Si; C to 1 Ni (×6); C to 2 Ni (×2)", "bonds_to_the_slab_Å": {"Ni1–Si(s)": [2.32, 2.33], "Ni1–Ni(s)": [2.63, 2.63, 2.64, 2.66], "C2–Ni(s)": [2.13], "C4–Ni(s)": [2.13], "C6–Ni(s)": [2.15], "C10–Ni(s)": [2.15], "C13–Ni(s)": [2.17, 2.33], "C15–Ni(s)": [2.09], "C17–Ni(s)": [2.09], "C19–Ni(s)": [2.17, 2.33]}, "own_bonds_Å": {"C2–C4": 1.48, "C4–C6": 1.42, "Ni1–C8": 2.02, "C6–C8": 1.48, "C2–C10": 1.42, "C8–C10": 1.48, "Ni1–C12": 1.9, "C12–C13": 1.48, "C13–C15": 1.45, "C15–C17": 1.46, "C12–C19": 1.47, "C17–C19": 1.45}, "bader_charge_e": -0.76, "bader_charges_e": {"Ni1": 0.18, "C2": -0.12, "C4": -0.12, "C6": -0.12, "C8": -0.12, "C10": -0.12, "C12": -0.26, "C13": -0.17, "C15": -0.13, "C17": -0.12, "C19": -0.17}, "work_function_eV": {"clean": 4.96, "with_it": 4.24}, "d_band_centre_of_the_bonded_atoms_when_clean_eV": -1.52, "largest_move_of_a_slab_atom_Å": 0.66, "wavenumbers_cm-1": "85 93 119 134 140 142 174 203 235 257 300 306 324 331 349 550 573 582 617 693 710 711 715 745 754 763 763 763 825 828 847 856 926 941 962 964 977 995 1022 1034 1047 1069 1212 1225 1239 1254 1299 1315 1317 1347 1387 3043 3047 3048 3059 3072 3083 3091 3102 3106", "poses_and_their_eV_above_it_on_the_structures_mesh": [["Ni to 4 Ni and 2 Si; C to 1 Ni (×6); C to 2 Ni (×2)", 0.0], ["Ni to 4 Ni and 2 Si; C to 1 Ni (×7); C to 2 Ni (×2)", 0.0]], "structure_Å": "Ni1 0.00 0.00 0.59; C2 2.44 2.47 1.91; H3 3.41 2.91 2.15; C4 1.19 3.25 1.91; H5 1.17 4.32 2.15; C6 0.11 2.36 2.11; H7 -0.88 2.64 2.47; C8 0.63 0.99 2.23; H9 0.24 0.36 3.04; C10 2.10 1.11 2.11; H11 2.78 0.33 2.47; C12 -0.94 -1.46 1.35; C13 -0.40 -2.81 1.58; H14 0.61 -2.97 1.97; C15 -1.49 -3.72 1.89; H16 -1.38 -4.62 2.50; C17 -2.72 -2.95 1.89; H18 -3.58 -3.25 2.51; C19 -2.39 -1.57 1.60; H20 -2.98 -0.73 1.98; Ni(s) -0.40 -0.64 -1.93; Ni(s) 0.91 1.43 -1.42; Si(s) 1.86 -0.58 -0.69; Si(s) -1.31 1.42 -0.69; Ni(s) 0.46 -2.43 -0.37; Ni(s) -2.38 -0.64 -0.36; Ni(s) 2.90 1.38 0.13; Ni(s) 0.01 3.20 0.13; Ni(s) -0.86 -4.52 0.07; Ni(s) -3.71 -2.73 0.07"}, "notes_on_the_results": {"doubts": ["It has a ring that lies on the slab, and holds its Ni by only one carbon, so it's well on the way to splitting."]}, "run_times": ["a search for a fragment's poses with the learned potential PET-MAD (128 atoms): 1,935 s on 16 vCPUs (AMD EPYC).", "relaxations with a learned potential, and not DFT (128 atoms): 52 s on one shared H100.", "rev-vdW-DF2 relaxation of a slab, 5 runs (108 to 128 atoms): 70 to 675 s each on 16 vCPUs (AMD EPYC, Intel Xeon).", "rev-vdW-DF2 single point on a slab, with a search for lower electronic states, 3 runs (108 to 128 atoms): 42 to 552 s each on 16 vCPUs (AMD EPYC, Intel Xeon).", "r²SCAN+rVV10 single point on a slab, with a search for lower electronic states, 2 runs (108 to 128 atoms): 189 to 204 s each on 16 vCPUs (AMD EPYC).", "optB88-vdW single point on a slab, with a search for lower electronic states, 2 runs (108 to 128 atoms): 49 to 56 s each on 16 vCPUs (AMD EPYC).", "RPBE single point on a slab, with a search for lower electronic states, 2 runs (108 to 128 atoms): 38 to 40 s each on 16 vCPUs (AMD EPYC).", "rev-vdW-DF2 force constants of an adsorbate by finite differences in the DFT code, 4 runs (128 atoms): 688 to 805 s each on 16 vCPUs (AMD EPYC)."]}